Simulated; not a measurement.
{"formula": "Na2PuCuSb2", "space_group": "Pmc2_1", "property": "band gap", "method": {"name": "HSE06, without phonons or spin–orbit coupling", "program": "dft", "known_error": "In our tests HSE06 closed several narrow gaps, of up to 0.3 eV, and an optical one of 0.75 eV. A zero can also be false where the real crystal has a lower symmetry."}, "notes": ["The run keeps the crystal's symmetry, so it could miss a gap that needs orbitals or charges to order.", "The remaining notes are on the crystal's structure and ground state.", "A partly filled 5f shell has several states in r²SCAN, and a calculation can end in one that is up to 0.1 eV per atom above the lowest, with another gap and another ranking of the magnetic orders.", "DFT can miss strong correlation in the 5f bands of plutonium, so the real states at the Fermi level may be quite different.", "r²SCAN+rVV10 can give a metal moments that are too large, or that the real one lacks, and can choose the wrong order."], "caution": "The crystal's structure or ground state is in some doubt; see the notes after the results.", "values": {"band_gap_eV": 0.0}, "structure": {"cell": {"a": 4.586, "b": 8.668, "c": 7.525}, "sites": [["Na", "2a", 0, 0.147, 0], ["Na", "2b", 0.5, 0.0805, 0.3282], ["Pu", "2a", 0, 0.467, 0.3328], ["Cu", "2b", 0.5, 0.3309, 0.6906], ["Sb", "2a", 0, 0.1914, 0.6006], ["Sb", "2b", 0.5, 0.3756, 0.0588]], "relaxed_in": "r²SCAN+rVV10", "starting_structure": "a calculated one from the Alexandria database"}, "ground_state": {"method": "r²SCAN+rVV10", "program": "dft", "energy_above_hull_meV_per_atom": 56, "band_gap_eV": 0.0, "band_gap_with_spin_orbit_eV": 0.0, "magnetic_order": "antiferromagnetic"}, "notes_on_the_results": {"notes": ["The valence and conduction bands overlap, by at least 0.03 eV.", "The remaining notes are on the crystal's structure and ground state.", "The ground state's moments on plutonium are the spins alone, without the orbital moments that spin–orbit coupling brings. The real moments on plutonium, and their order, may be quite different, or they may vanish.", "The ground state's bands, in r²SCAN+rVV10, touch or overlap only slightly, and that functional can close a real gap."]}, "run_times": {"this_property": ["HSE06 single point with band energies, 2 runs (24 atoms, 24 k-points, bands at 5 k-points, spin-polarised): 2.1 to 3.8 h each on 32 vCPUs (Intel Xeon).", "PBEsol+U single point, 4 runs (24 atoms, 6 k-points, spin-polarised): 55 s to 11 min each on 4 vCPUs (Intel Xeon), summing to 19 min.", "PBEsol+U search for the lowest filling of the orbitals (24 atoms, 6 k-points, spin-polarised, light settings): 11 min on 4 vCPUs (Intel Xeon).", "Together these used 190 vCPU-hours."]}}